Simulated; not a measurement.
{"property": "binding of a point defect to a dislocation", "host": "AlN", "host_structure": "wurtzite", "dislocation": "perfect basal screw dislocation", "burgers_vector": "1/3⟨11-20⟩, 3.11 Å long", "line": "⟨11-20⟩", "form": "shuffle set, in the middle of a six-membered ring (rings as seen along the line)", "defect": "Na in place of Al", "series": ["Substitutes for Al, and its vacancy, at the perfect basal screw dislocation (shuffle set) in AlN, by defect", "Na in place of Al at the dislocations of AlN, by dislocation"], "definition": "The defect's energy in the perfect crystal less that at its best place found at the core, each over the same cell without it, so that a positive value means attraction. The defect is defined by the atoms added and removed, and may take any shape. The main value has the Fermi level at the middle of each method's own gap, and on each side the charge that HSE06 makes stable there, among those found. The cores' own bands keep their filling.", "cell": "A periodic cell of 576 atoms, 12.4 Å long along the line, has two straight dislocations of opposite sign. Each lies 15 Å from the nearest other, and the cell was strained to cancel its mean stress, except along the line. They were begun undissociated, and the cell is too small for widely split partials. One dislocation takes the defect.", "method": "Plane-wave PAW DFT in our DFT code, at 0 K, with no vibrations or spin–orbit coupling. Every run has a cutoff of 330 eV (the middle of its fade, and below the program's default for many elements) and Gaussian smearing of 0.01 eV. r²SCAN relaxed the structures, at its own lattice. The values in HSE06 and a dielectric-dependent r²SCAN hybrid (23.6% exact exchange, which is 1/ε∞ in r²SCAN) are single points on those. Each supercell's energy follows our DFT code's search for lower electronic states, magnetic ones included. The reference is a perfect supercell of 576 atoms with the same length along the line. Forces are under 0.02 eV/Å, at the k-point (¼, ¼, ¼). Charged cells have Kumagai and Oba's correction, with r²SCAN's static permittivity (a mean of 8.2), and the two cells are aligned by the potential at the atoms farthest from the cores. A charge counts only where our own test finds its carriers bound to the defect, and not spread through the cell or along a core. A carrier that only a hybrid's own relaxation would trap is missed.", "search": "At the core the learned potential PET-MAD made 57 relaxations, from unlike sites and from random leaps. At each charge of the main search another learned potential relaxed 35 starts. DFT relaxed 12 structures: the lowest of those and some sites picked for their strain or bonding, and at other charges its own lowest. The perfect crystal was searched likewise, with 7 in DFT.", "known_errors": "This kind of calculation missed its small check against measurements. In Si, r²SCAN binds neutral O 44% and neutral B 90% more strongly than measured, and neutral Au 53% more weakly, though measurements average over sites. A weaker check of sites, mostly against images of nitride alloys, passed with 9 of 10: in eight cases in GaN, AlN and diamond (four from one experiment) r²SCAN puts the solute on the observed side of the core, as its size alone would, and in GaN it picks the dislocation that gathers more Al, but not the one that gathers more Mg. Binding energies in other hosts, and the charge levels, are unchecked. In 15 repeats, a cell with 1.8 times the atoms changed r²SCAN's binding by 0.025 eV (3%) on average, and by up to 0.08 eV (20%) for a charged dopant in GaAs. In 5, a longer line changed it by 0.016 eV (1%) on average. In 29 random cases, two searches from different seeds, one twice as wide and neither with exchanges of atoms, gave main values within 0.05 eV in 25. For a vacancy and an interstitial in SiC they differed by 0.6 and 0.7 eV (19 and 66%). In 6 cases the energy at some charge differed by over 0.1 eV, so the other charges and the levels are less sure. On 67 bindings in 14 semiconductors, r²SCAN in VASP differed by 0.024 eV (2%) on average, and at most by 0.18 eV (43%), for Cu in InP. That leaves out five in which VASP ended in another spin state, and those in which it gave no value. In 58 tests of r²SCAN, PBEsol and RPBE on small cells, these settings gave forces within 0.5% of those at 600 eV with the default cores.", "charge": {"at_the_core": -2, "in_the_perfect_crystal": -2}, "binding_energy_eV": {"r²SCAN": 1.81, "HSE06": 1.78, "dielectric-dependent r²SCAN hybrid": 1.87}, "agreement": "All find attraction. They span 0.09 eV, or 5% of their mean size.", "by_charge": {"+2": {"r²SCAN at the core": "not calculated", "r²SCAN in the perfect crystal": "leaves holes in a band"}, "+1": {"r²SCAN at the core": "5 N + 2 Al at 2.27–2.82 Å, 3.0 μB", "r²SCAN in the perfect crystal": "4 N at 2.18–2.23 Å, 3.0 μB", "binding_eV": {"r²SCAN": 2.4, "HSE06": 2.42}}, "0": {"r²SCAN at the core": "5 N + 1 Al at 2.24–2.78 Å, 2.0 μB", "r²SCAN in the perfect crystal": "4 N at 2.16–2.24 Å, 2.0 μB", "binding_eV": {"r²SCAN": 2.49, "HSE06": 2.65}}, "−1": {"r²SCAN at the core": "4 N + 1 Al at 2.21–2.70 Å, 1.0 μB", "r²SCAN in the perfect crystal": "4 N at 2.16–2.21 Å, 1.0 μB", "binding_eV": {"r²SCAN": 2.21, "HSE06": 2.35}}, "−2": {"r²SCAN at the core": "4 N + 1 Al at 2.22–2.71 Å, 0.0 μB", "r²SCAN in the perfect crystal": "4 N at 2.17–2.23 Å, 0.0 μB", "binding_eV": {"r²SCAN": 1.81, "HSE06": 1.78}}}, "charge_levels": {"about": "Transitions between the charges that count, in eV above the perfect crystal's valence edge, so with no shallow, hydrogen-like ones. HSE06 has only the charges that r²SCAN makes stable, or nearly so, in or near its gap, at the core or in the crystal. The core's are given only within the window in which the clean core stays neutral, as judged by the clean array's bands and by opening a bond to trap two carriers, with like trials of one. Here it's narrowed by a deeper trap, which separate runs found by relaxing a guest's charged form without the guest.", "r²SCAN": {"crystal's_gap": 4.91, "in_the_perfect_crystal": {"+1/0": 0.5, "0/−1": 0.9, "−1/−2": 1.36}, "window": [0.28, 4.6], "at_the_core": {"+1/0": 0.41, "0/−1": 1.18, "−1/−2": 1.76}, "binding_eV_with_the_Fermi_level_at_the_window's_ends": [2.4, 1.81]}, "HSE06": {"crystal's_gap": 5.59, "in_the_perfect_crystal": {"+1/0": 1.1, "0/−1": 1.32, "−1/−2": 1.64}, "window": [0.27, 5.17], "at_the_core": {"+1/0": 0.87, "0/−1": 1.62, "−1/−2": 2.22}, "binding_eV_with_the_Fermi_level_at_the_window's_ends": [2.42, 1.78]}}, "by_place": {"about": "r²SCAN's binding at each unlike place that it relaxed, with the charge 0 there and in the perfect crystal.", "columns": ["x from the core's middle (Å)", "y", "the clean site's volume (% over the crystal's)", "nearest atoms", "binding (eV)"], "rows": [[1.0, -0.9, 3.4, "5 N + 1 Al at 2.24–2.78 Å", 2.49], [-0.7, 1.6, 2.7, "5 N + 1 Al at 2.27–2.66 Å", 2.2], [1.9, 1.7, -0.3, "4 N at 2.14–2.30 Å", 1.42], [7.3, 6.6, 0.0, "4 N at 2.16–2.23 Å", 0.09, "between the dislocations"]]}, "structures_in_r²SCAN": {"about": "Of the main states. Atoms are given in Å from the guest, with z along the line, and at the core y normal to (0001). The crystal's nearest neighbours are 1.89 Å apart. A Löwdin charge depends on its basis, and suits only a comparison of the two places.", "clean_core": {"period_ang": 3.11, "in_6.21_ang_of_line": {"rings_of_3_4_5_or_7_atoms": {}, "atoms_without_their_four_usual_neighbours": {}}, "shortest_and_longest_bonds_ang": {"Al–N": [1.84, 2.08]}, "least_and_greatest_bond_angle_deg": [91, 133]}, "at_the_core": {"ang_from_the_core's_middle": 1.3, "clean_site's_Voronoi_volume_percent_over_the_crystal's": 3.4, "clean_site's_neighbours": {"N": 4}, "electron's_potential_energy_at_the_clean_site_over_the_far_atoms'_eV": -0.65, "nearest_atoms": "4 N + 1 Al at 2.22–2.71 Å", "ang_off_its_site": 0.07, "host_atoms_that_moved_over_0.3_bonds": 0, "Lowdin_charge_e": 0.83, "moment_added_to_the_cell_muB": 0.0, "charge_correction_eV": 0.46, "atoms": ["Na 0.00 0.00 0.00", "N 1.17 -0.64 1.78", "N 1.13 -0.69 -1.84", "N -1.93 -0.64 -1.09", "N 0.02 2.25 0.76", "Al -2.68 0.03 0.43", "N -1.66 -0.57 2.19", "Al 0.96 2.51 -0.84", "Al 1.02 -2.42 1.37", "N 0.06 -3.04 -0.27", "N 0.00 1.90 -2.43", "Al 2.75 -0.02 -1.41", "Al -1.74 -2.45 -0.74", "Al 0.09 0.00 3.10", "Al 0.03 -0.05 -3.14", "Al 1.01 -2.49 -1.79", "N -2.71 1.90 -0.07", "Al 2.82 0.02 1.76", "Al -1.72 2.54 1.36"]}, "in_the_perfect_crystal": {"nearest_atoms": "4 N at 2.17–2.23 Å", "ang_off_its_site": 0.03, "host_atoms_that_moved_over_0.3_bonds": 0, "Lowdin_charge_e": 0.81, "moment_added_to_the_cell_muB": 0.0, "charge_correction_eV": 0.46, "atoms": ["Na 0.00 0.00 0.00", "N -1.04 -0.69 -1.78", "N -1.04 -0.69 1.78", "N 2.06 -0.69 0.00", "N -0.01 2.23 0.00", "Al 1.79 2.49 0.00", "Al 1.81 -2.48 0.00", "Al -0.91 2.49 -1.55", "Al -0.91 2.49 1.56", "Al -0.92 -2.48 -1.57", "Al -0.92 -2.48 1.57", "N -0.01 -3.08 0.00", "Al -0.03 -0.02 -3.11", "Al -0.03 -0.02 3.11", "Al 2.71 -0.03 -1.54", "Al 2.71 -0.03 1.54", "Al -2.70 -0.03 -1.58", "Al -2.70 -0.03 1.58"]}}, "run_times": ["r²SCAN relaxation of the host alone in the dipole's cell, with a search for lower electronic states, in our DFT code (576 atoms): 324 s on 16 vCPUs (AMD EPYC).", "a search of a defect's sites and shapes, with the learned potential PET-MAD, 2 runs (576 atoms): 276 to 314 s each on 16 vCPUs (AMD EPYC).", "r²SCAN relaxation of the defect in the dipole's cell, with a search for lower electronic states, in our DFT code, 12 runs (576 atoms): 22 to 124 s each on one H100.", "relaxations with a learned potential, and not DFT, 10 runs (576 atoms): 4 to 10 s each on one shared H100.", "r²SCAN relaxation of the host after the guest has left, in the dipole's cell, with a search for lower electronic states, in our DFT code (576 atoms): 31 s on one H100.", "HSE06 single point of the defect in the dipole's cell, with a search for lower electronic states, in our DFT code, 4 runs (576 atoms): 37 to 93 s each on one H100.", "HSE06 single point of the host alone in the dipole's cell, with a search for lower electronic states, in our DFT code (576 atoms): 27 s on one H200.", "r²SCAN relaxation of carriers that the clean core traps, in the dipole's cell, with a search for lower electronic states, in our DFT code, 4 runs (576 atoms): 396 to 1,771 s each on 16 vCPUs (AMD EPYC, Intel Xeon).", "HSE06 single point of carriers that the clean core traps, in the dipole's cell, with a search for lower electronic states, in our DFT code (576 atoms): 1,418 s on 32 vCPUs (AMD EPYC).", "dielectric-dependent r²SCAN hybrid single point of the defect in the dipole's cell, with a search for lower electronic states, in our DFT code (576 atoms): 42 s on one H100.", "dielectric-dependent r²SCAN hybrid single point of the host alone in the dipole's cell, with a search for lower electronic states, in our DFT code (576 atoms): 50 s on one H200.", "r²SCAN relaxation of the host alone in the perfect supercell, with a search for lower electronic states, in our DFT code (576 atoms): 280 s on 16 vCPUs (AMD EPYC).", "r²SCAN relaxation of the defect in the perfect supercell, with a search for lower electronic states, in our DFT code, 7 runs (576 atoms): 19 to 141 s each on one H100.", "HSE06 single point of the defect in the perfect supercell, with a search for lower electronic states, in our DFT code, 4 runs (576 atoms): 32 to 133 s each on one H100.", "HSE06 single point of the host alone in the perfect supercell, with a search for lower electronic states, in our DFT code (576 atoms): 33 s on one H100.", "dielectric-dependent r²SCAN hybrid single point of the defect in the perfect supercell, with a search for lower electronic states, in our DFT code (576 atoms): 41 s on one H100.", "dielectric-dependent r²SCAN hybrid single point of the host alone in the perfect supercell, with a search for lower electronic states, in our DFT code (576 atoms): 37 s on one H200."]}